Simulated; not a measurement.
{"material": "amorphous B₂O₃ on InP", "family": "amorphous insulators on silicon, germanium and other cubic channels", "design": {"channel": "InP", "host": "B", "guest": null, "share": 0.3, "nitrogen": 0}, "what": "band alignment of amorphous B₂O₃ and InP(001), as the mean of 10 stacks", "method": "A stack is periodic, with two abrupt interfaces on InP(001), and has no native oxide, interlayer, hydrogen or fixed charge. Both of the channel's faces end in In. The insulator has just enough extra anions to take the electrons of the faces' cut bonds. The insulator was melted and quenched between the faces by the learned potential PET-MAD, with every mass set to 25 u, under restraints that keep the channel whole, its back bonds free of anions, the anions apart and the film unpolarised. Then r²SCAN relaxed it for up to about eight steps at one k-point, with the channel's inner planes held, and lined up the two sides by the potentials at their atoms. The insulator's edges are medians over 6 cells of the glass alone, which PET-MAD quenched and r²SCAN relaxed. They are from PBE0 with 1/ε∞ of exact exchange, in one snapshot of PET-MAD's zero-point and 300 K vibrations. The channel's edges are HSE06's at r²SCAN's lattice, with the valence edge raised as spin–orbit coupling raises r²SCAN's. The code is our DFT code, but for the channel's lattice and spin–orbit shift and the glass's ε∞, which are VASP's. The optical permittivity is from r²SCAN in VASP.", "check_against_measurements": {"summary": "This method failed its check, against internal photoemission from one group on 12 channels and photoemission from seven groups on silicon. Between channels, a change in the insulator's conduction edge over the channel's valence edge was 0.68 eV off (root mean square), where 0.5 was allowed and predicting no change gives 0.70. A change of insulator was 0.69 eV off for electrons, against 0.64, and 0.87 for holes, against 0.92. Without silica, both were about twice as far off as predicting no change. Against internal photoemission, the conduction edges of insulators other than silica lay 0.5 eV too low on silicon, on average, and 0.5 eV too high on germanium. Barriers for holes were 0.7 eV too high on average, and Al₂O₃'s and HfO₂'s on silicon 0.9 to 2.3 eV too high. Nine of the alloy channels weren't compared, SiGe among them. The channel's gap, which the barrier for electrons subtracts, is unchecked, as are the density, the permittivity and the bonds.", "properties": {}}, "caveats": ["The potential feels no long-range field, and it sets where the ions near the interface end up, and so the interface's dipole. Melting eight pairs again in r²SCAN moved their mean barriers by up to 0.7 eV, and the standard errors leave that out.", "A stack has a gap if r²SCAN gives it over 0.3 eV at its one k-point. The others are averaged in, and the mean is unsound if they are the majority.", "By our own rule, a cell is partly crystallised if its cations' strongest Bragg peak is over half a perfect crystal's. Glassy ones have 0.15 to 0.4 of it, and some lie between.", "The hybrid's gaps of these glasses can miss those of real films by about 2 eV either way. Silica's is 9.9 eV against a measured 8.9 (Afanas'ev and Stesmans, 2000)."], "percent_of_stacks_with_a_gap": 100.0, "channel_gap_ev": 1.329, "values": {"electron_barrier_ev": 5.051, "hole_barrier_ev": 4.004, "insulator_gap_ev": 10.383, "density_g_cm3": 1.553, "optical_permittivity": 1.93}, "standard_errors_of_sampling": {"electron_barrier_ev": 0.202, "hole_barrier_ev": 0.238, "insulator_gap_ev": 0.211, "density_g_cm3": 0.052, "optical_permittivity": 0.038}, "standard_deviation_between_stacks_ev": 0.588, "with_the_glass_edges_from": {"r2scan": {"electron_barrier_ev": 3.956, "hole_barrier_ev": 1.315}, "hse06": {"electron_barrier_ev": 4.076, "hole_barrier_ev": 2.221}, "dielectric_dependent_pbe0_at_rest": {"electron_barrier_ev": 5.17, "hole_barrier_ev": 4.416}}, "partly_crystallised_but_counted_with_the_rest": {"stacks": "0 of 10", "cells_of_the_glass": "0 of 6"}, "definitions": "The barrier for holes is the channel's valence edge less the insulator's, and that for electrons is the insulator's conduction edge less the channel's. By our own rule, the glass's valence edge passes over one filled level for every 20 anions, which in oxides usually puts it 0.2 to 0.7 eV under the highest, and with nitrogen can put it further. Its conduction edge passes over up to as many empty levels that are spread over fewer than ten atoms.", "run_times": ["r²SCAN and HSE06 on the channel's crystal in our DFT code (8 atoms): 28 s on 16 vCPUs (AMD EPYC).", "melt, quench and vibrations of the glass with PET-MAD, 6 runs (130 atoms): 1,594 to 1,760 s each on 4 vCPUs (Intel Xeon).", "r²SCAN relaxation of the glass in our DFT code, 6 runs (130 atoms): 505 to 1,236 s each on 16 vCPUs (AMD EPYC, Intel Xeon).", "levels of the glass in our DFT code, once with HSE06 and twice with dielectric-dependent PBE0, 6 runs (130 atoms): 222 to 370 s each on 16 vCPUs (AMD EPYC, Intel Xeon).", "melt and quench of the insulator on the channel with PET-MAD, 10 runs (280 atoms): 940 to 2,915 s each on 16 vCPUs (AMD EPYC, Intel Xeon).", "r²SCAN relaxation of the stack in our DFT code, 10 runs (280 atoms): 222 to 887 s each on 16 vCPUs (AMD EPYC, Intel Xeon)."]}